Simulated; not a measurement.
{"pair": "Se–Ru", "atomic_numbers": [34, 44], "series": ["Short-range repulsion between Se and another atom", "Short-range repulsion between Ru and another atom"], "about": "The energy of two neutral atoms as they're pushed together, over that of the separate atoms in the same method. It sets how an ion scatters and slows in plasma etching, sputtering and implantation. Each value is that of the lowest electronic state found with the nuclei at rest. A real collision can be too fast to stay in that state, and can eject electrons, and in a solid the neighbours change the last few eV.", "method": "All-electron calculations in PySCF, spin-unrestricted, with scalar relativity (spin-free X2C), Gaussian nuclei, density fitting and no spin–orbit coupling. The basis is Dyall's uncontracted all-electron triple-zeta one, to which we added even-tempered diffuse functions, and d and f functions in its gaps. It has no counterpoise correction. Of the functionals, r²SCAN is the main one, and only ωB97M-V has a term for dispersion.", "search": "At each distance r²SCAN searched the spins and the numbers of filled σ, π, δ and φ orbitals, in the like double-zeta basis, with real orbitals and the symmetry C2v. It moved one electron at a time, tried the neighbouring distances' configurations and orbitals, and tried opposite spins on the two atoms. The other methods ranked up to twelve of its configurations within 2 eV of its lowest, in that basis. Its own lowest few and each of theirs were then run in the triple-zeta basis, where each method gives its lowest. They all start from r²SCAN's orbitals, so they can miss a state that it puts higher or lacks, as where Hartree–Fock would part the two spins further, or slide into another of the same symmetry. No solution's stability was tested, so one may be a saddle point, and too high. For each free atom, up to eight within 2 eV were run in every method. A d-block atom was also run from every high-spin filling of its s and d orbitals, and of their hybrids. Under about 100 eV, Hartree–Fock then made a like search of its own for the pair, and gives the lower of its two results. MP2 and CCSD(T) weren't run on that search's states.", "correlated_methods": "CCSD(T) is unrestricted MP2 in the triple-zeta basis, plus the difference between CCSD(T) and MP2 in the double-zeta one, without its highest empty orbitals. For the pair it's the lowest over the configurations that are lowest in r²SCAN, ωB97M-V or MP2. A run with an amplitude over 0.6 has broken down, and isn't counted, for the pair or for an atom. CCSD(T) also needs the same Hartree–Fock determinant in both bases. So under 100 eV it isn't given where a jump in the difference between their MP2 correlation energies suggests otherwise, as at about 0.2% of points. MP2 and CCSD(T) correlate the outer 32 of the 78 electrons, and are given only at distances where a gap still lies between those and the rest. In MP2 tests of four heavy pairs that freeze shallow shells, that raised the repulsion by up to 4% at 20 to 110 eV, and by up to 16% at a few eV.", "formulas": "ZBL, Kr–C and Molière aren't calculations of this pair. They're the general screened Coulomb formulas that simulators of sputtering and implantation use, with the last two on Firsov's screening length, as in SDTrimSP's manual (Mutzke et al., report IPP 2019-02).", "numerical_checks": "A sample of 89 pairs was searched again, about twice as widely. Atoms with open d shells are the hardest to search, and there is one such atom in 39 of those pairs, and two in 14. Of the sample's 1845 distances, the second search was over 0.05 eV lower at 5 (at worst by 0.08 eV, for Mg–La at 2.2 Å, or 4% of its energy of 2.11 eV), and the first at 4 (at worst by 0.12 eV, for Br–Zr at 2 Å, or 7.1% of its energy of -1.67 eV). At 24 test geometries of 12 pairs, a much finer grid, exact integrals on the same density, and dropping fewer nearly dependent functions each moved r²SCAN's repulsion by at most 0.004 eV, and at most 0.7%.", "lab_check": "This sort of pair hasn't been checked against measurements, which we have only for pairs of noble gases. Pairs of noble gases missed our check against 26 curves of 14 pairs, which were fitted to the scattering of fast beams between 1954 and 1974, and mostly come from one review (Leonas, Sov. Phys. Usp. 15, 266 (1973)). At the middles of those curves, from 0.4 to 78 eV, r²SCAN's closest approach is off by a mean 5.4% (the mark was 5%, the signed mean is +3.7% and the worst 13%), CCSD(T)'s by 5.4% and the ZBL formula's by 9.7%. In its changes between pairs, of a mean 0.61 Å, r²SCAN is off by 21% (the mark was a third), with the right sign in 219 of the 222 over 0.1 Å.", "doubts": ["Some of these results are doubtful; see the notes after them."], "free_atoms_in_r²SCAN": {"Se": {"spin": 2, "highest_filled_level_eV": -5.98}, "Ru": {"spin": 4, "highest_filled_level_eV": -4.29}}, "energies_eV": [{"distance_Å": 0.3, "r²SCAN": 9309.0, "LDA": 9285.8, "PBE0": 9304.8, "ωB97M-V": 9309.4, "Hartree–Fock": 9324.6, "ZBL": 9423.2, "Kr–C": 9098.6, "Molière": 9582.8}, {"distance_Å": 0.35, "r²SCAN": 6205.5, "LDA": 6186.1, "PBE0": 6201.0, "ωB97M-V": 6205.1, "Hartree–Fock": 6214.4, "ZBL": 6331.1, "Kr–C": 6117.8, "Molière": 6730.4}, {"distance_Å": 0.4, "r²SCAN": 4338.8, "LDA": 4322.8, "PBE0": 4335.5, "ωB97M-V": 4338.9, "Hartree–Fock": 4347.4, "ZBL": 4401.4, "Kr–C": 4246.0, "Molière": 4876.7}, {"distance_Å": 0.45, "r²SCAN": 3143.8, "LDA": 3130.2, "PBE0": 3142.2, "ωB97M-V": 3144.8, "Hartree–Fock": 3156.6, "MP2": 3146.5, "CCSD(T)": 3148.8, "ZBL": 3144.8, "Kr–C": 3023.0, "Molière": 3613.2}, {"distance_Å": 0.5, "r²SCAN": 2243.4, "LDA": 2233.1, "PBE0": 2241.9, "ωB97M-V": 2243.8, "Hartree–Fock": 2249.7, "MP2": 2243.2, "CCSD(T)": 2244.7, "ZBL": 2297.7, "Kr–C": 2198.4, "Molière": 2721.3}, {"distance_Å": 0.6, "r²SCAN": 1197.9, "LDA": 1190.6, "PBE0": 1197.3, "ωB97M-V": 1198.5, "Hartree–Fock": 1202.8, "MP2": 1196.4, "CCSD(T)": 1197.9, "ZBL": 1292.2, "Kr–C": 1223.5, "Molière": 1598.1}, {"distance_Å": 0.7, "r²SCAN": 697.9, "LDA": 692.1, "PBE0": 697.7, "ωB97M-V": 698.5, "Hartree–Fock": 702.9, "MP2": 696.5, "CCSD(T)": 698.0, "ZBL": 765.9, "Kr–C": 717.7, "Molière": 968.9}, {"distance_Å": 0.8, "r²SCAN": 430.4, "LDA": 425.4, "PBE0": 430.4, "ωB97M-V": 430.9, "Hartree–Fock": 435.8, "MP2": 429.2, "CCSD(T)": 430.7, "ZBL": 471.9, "Kr–C": 437.7, "Molière": 600.4}, {"distance_Å": 0.9, "r²SCAN": 271.2, "LDA": 266.7, "PBE0": 271.3, "ωB97M-V": 271.7, "Hartree–Fock": 276.6, "MP2": 270.2, "CCSD(T)": 271.7, "ZBL": 299.8, "Kr–C": 274.7, "Molière": 378.2}, {"distance_Å": 1.0, "r²SCAN": 170.6, "LDA": 166.7, "PBE0": 170.8, "ωB97M-V": 171.2, "Hartree–Fock": 176.5, "MP2": 169.6, "CCSD(T)": 171.1, "ZBL": 195.3, "Kr–C": 176.3, "Molière": 241.2}, {"distance_Å": 1.1, "r²SCAN": 106.3, "LDA": 102.6, "PBE0": 106.4, "ωB97M-V": 106.6, "Hartree–Fock": 111.8, "MP2": 104.6, "CCSD(T)": 106.6, "ZBL": 130.0, "Kr–C": 114.9, "Molière": 155.4}, {"distance_Å": 1.2, "r²SCAN": 65.48, "LDA": 62.01, "PBE0": 65.61, "ωB97M-V": 65.83, "Hartree–Fock": 70.91, "MP2": 63.55, "CCSD(T)": 65.45, "ZBL": 88.19, "Kr–C": 75.92, "Molière": 101.0}, {"distance_Å": 1.3, "r²SCAN": 39.65, "LDA": 36.41, "PBE0": 39.78, "ωB97M-V": 39.93, "Hartree–Fock": 45.12, "MP2": 37.65, "CCSD(T)": 39.47, "ZBL": 60.89, "Kr–C": 50.64, "Molière": 66.06}, {"distance_Å": 1.4, "r²SCAN": 23.35, "LDA": 20.34, "PBE0": 23.51, "ωB97M-V": 23.58, "Hartree–Fock": 28.53, "MP2": 21.39, "CCSD(T)": 23.14, "ZBL": 42.72, "Kr–C": 34.05, "Molière": 43.48}, {"distance_Å": 1.5, "r²SCAN": 13.05, "LDA": 10.22, "PBE0": 13.23, "ωB97M-V": 13.23, "Hartree–Fock": 17.79, "MP2": 11.17, "CCSD(T)": 12.82, "ZBL": 30.42, "Kr–C": 23.04, "Molière": 28.76}, {"distance_Å": 1.6, "r²SCAN": 6.558, "LDA": 3.874, "PBE0": 6.762, "ωB97M-V": 6.719, "Hartree–Fock": 10.82, "MP2": 4.786, "CCSD(T)": 6.306, "ZBL": 21.95, "Kr–C": 15.67, "Molière": 19.11}, {"distance_Å": 1.8, "r²SCAN": -0.503, "LDA": -2.307, "PBE0": -0.165, "ωB97M-V": 0.008, "Hartree–Fock": 3.302, "MP2": -1.275, "CCSD(T)": -0.152, "ZBL": 11.83, "Kr–C": 7.346, "Molière": 8.533}, {"distance_Å": 2.0, "r²SCAN": -3.226, "LDA": -4.646, "PBE0": -2.869, "ωB97M-V": -2.694, "Hartree–Fock": 0.265, "MP2": -3.268, "CCSD(T)": -2.82, "ZBL": 6.638, "Kr–C": 3.49, "Molière": 3.858}], "closest_approach": {"about": "The turning point of a head-on collision with that energy in the centre-of-mass frame, by interpolating each method's energies.", "values": [{"energy_eV": 1, "distance_Å": {"r²SCAN": 1.738, "LDA": 1.67, "PBE0": 1.75, "ωB97M-V": 1.756, "Hartree–Fock": 1.911, "MP2": 1.698, "CCSD(T)": 1.748, "ZBL": 2.729, "Kr–C": 2.342, "Molière": 2.346}, "formulas'_errors_in_%_of_r²SCAN's_distance": {"ZBL": 57.0, "Kr–C": 34.7, "Molière": 34.9}, "of_the_methods_but_Hartree–Fock": {"spread_in_%_of_r²SCAN's_distance": 4.9, "against_ZBL": "all stop the atoms closer together"}}, {"energy_eV": 3, "distance_Å": {"r²SCAN": 1.678, "LDA": 1.619, "PBE0": 1.686, "ωB97M-V": 1.688, "Hartree–Fock": 1.812, "MP2": 1.641, "CCSD(T)": 1.68, "ZBL": 2.293, "Kr–C": 2.041, "Molière": 2.064}, "formulas'_errors_in_%_of_r²SCAN's_distance": {"ZBL": 36.6, "Kr–C": 21.6, "Molière": 23.0}, "of_the_methods_but_Hartree–Fock": {"spread_in_%_of_r²SCAN's_distance": 4.1, "against_ZBL": "all stop the atoms closer together"}}, {"energy_eV": 10, "distance_Å": {"r²SCAN": 1.542, "LDA": 1.503, "PBE0": 1.544, "ωB97M-V": 1.544, "Hartree–Fock": 1.615, "MP2": 1.515, "CCSD(T)": 1.538, "ZBL": 1.857, "Kr–C": 1.718, "Molière": 1.76}, "formulas'_errors_in_%_of_r²SCAN's_distance": {"ZBL": 20.5, "Kr–C": 11.4, "Molière": 14.2}, "of_the_methods_but_Hartree–Fock": {"spread_in_%_of_r²SCAN's_distance": 2.7, "against_ZBL": "all stop the atoms closer together"}}, {"energy_eV": 30, "distance_Å": {"r²SCAN": 1.354, "LDA": 1.335, "PBE0": 1.354, "ωB97M-V": 1.355, "Hartree–Fock": 1.389, "MP2": 1.341, "CCSD(T)": 1.352, "ZBL": 1.504, "Kr–C": 1.432, "Molière": 1.49}, "formulas'_errors_in_%_of_r²SCAN's_distance": {"ZBL": 11.1, "Kr–C": 5.8, "Molière": 10.1}, "of_the_methods_but_Hartree–Fock": {"spread_in_%_of_r²SCAN's_distance": 1.5, "against_ZBL": "all stop the atoms closer together"}}, {"energy_eV": 100, "distance_Å": {"r²SCAN": 1.113, "LDA": 1.105, "PBE0": 1.113, "ωB97M-V": 1.113, "Hartree–Fock": 1.124, "MP2": 1.109, "CCSD(T)": 1.113, "ZBL": 1.167, "Kr–C": 1.133, "Molière": 1.202}, "formulas'_errors_in_%_of_r²SCAN's_distance": {"ZBL": 4.9, "Kr–C": 1.8, "Molière": 8.0}, "of_the_methods_but_Hartree–Fock": {"spread_in_%_of_r²SCAN's_distance": 0.7, "against_ZBL": "all stop the atoms closer together"}}, {"energy_eV": 300, "distance_Å": {"r²SCAN": 0.878, "LDA": 0.875, "PBE0": 0.878, "ωB97M-V": 0.878, "Hartree–Fock": 0.882, "MP2": 0.877, "CCSD(T)": 0.878, "ZBL": 0.9, "Kr–C": 0.881, "Molière": 0.951}, "formulas'_errors_in_%_of_r²SCAN's_distance": {"ZBL": 2.5, "Kr–C": 0.3, "Molière": 8.3}, "of_the_methods_but_Hartree–Fock": {"spread_in_%_of_r²SCAN's_distance": 0.4, "against_ZBL": "all stop the atoms closer together"}}, {"energy_eV": 1000, "distance_Å": {"r²SCAN": 0.632, "LDA": 0.631, "PBE0": 0.632, "ωB97M-V": 0.632, "Hartree–Fock": 0.633, "MP2": 0.632, "CCSD(T)": 0.632, "ZBL": 0.648, "Kr–C": 0.637, "Molière": 0.694}, "formulas'_errors_in_%_of_r²SCAN's_distance": {"ZBL": 2.5, "Kr–C": 0.8, "Molière": 9.7}, "of_the_methods_but_Hartree–Fock": {"spread_in_%_of_r²SCAN's_distance": 0.2, "against_ZBL": "all stop the atoms closer together"}}, {"energy_eV": 3000, "distance_Å": {"r²SCAN": 0.4571, "LDA": 0.4564, "PBE0": 0.457, "ωB97M-V": 0.4571, "Hartree–Fock": 0.4577, "MP2": 0.4569, "CCSD(T)": 0.457, "ZBL": 0.4573, "Kr–C": 0.4512, "Molière": 0.4825}, "formulas'_errors_in_%_of_r²SCAN's_distance": {"ZBL": 0.1, "Kr–C": -1.3, "Molière": 5.6}, "of_the_methods_but_Hartree–Fock": {"spread_in_%_of_r²SCAN's_distance": 0.2, "against_ZBL": "all stop the atoms closer together"}}]}, "momentum_transfer_cross_section": {"about": "The classical scattering integral of 1 − cos θ over the impact area, at that energy in the centre-of-mass frame, by our own quadrature. A calculated curve counts only where it's positive, so the pair's attraction is left out. The nuclear stopping is the energy that the moving atom loses to one at rest, integrated over the impact area, and so is that area times half its loss in a head-on collision. It's for the elements' mean masses, and leaves out electronic stopping.", "values": [{"energy_eV": 100, "area_Å²": {"r²SCAN": 4.44, "LDA": 4.37, "PBE0": 4.44, "ωB97M-V": 4.45, "Hartree–Fock": 4.56, "MP2": 4.4, "CCSD(T)": 4.44, "ZBL": 4.98, "Kr–C": 4.66, "Molière": 5.17}, "formulas'_errors_in_%_of_r²SCAN's_area": {"ZBL": 12.1, "Kr–C": 4.9, "Molière": 16.3}, "nuclear_stopping": {"Se on Ru": {"energy_in_the_laboratory_eV": 178, "eV_Å²": {"r²SCAN": 390.0, "ZBL": 437.0}}, "Ru on Se": {"energy_in_the_laboratory_eV": 228, "eV_Å²": {"r²SCAN": 499.0, "ZBL": 559.0}}}}, {"energy_eV": 300, "area_Å²": {"r²SCAN": 2.89, "LDA": 2.86, "PBE0": 2.89, "ωB97M-V": 2.89, "Hartree–Fock": 2.91, "MP2": 2.88, "CCSD(T)": 2.89, "ZBL": 3.03, "Kr–C": 2.9, "Molière": 3.34}, "formulas'_errors_in_%_of_r²SCAN's_area": {"ZBL": 5.1, "Kr–C": 0.5, "Molière": 15.7}, "nuclear_stopping": {"Se on Ru": {"energy_in_the_laboratory_eV": 534, "eV_Å²": {"r²SCAN": 760.0, "ZBL": 798.0}}, "Ru on Se": {"energy_in_the_laboratory_eV": 684, "eV_Å²": {"r²SCAN": 972.0, "ZBL": 1020.0}}}}, {"energy_eV": 1000, "area_Å²": {"r²SCAN": 1.56, "LDA": 1.56, "PBE0": 1.56, "ωB97M-V": 1.57, "Hartree–Fock": 1.57, "MP2": 1.56, "CCSD(T)": 1.57, "ZBL": 1.63, "Kr–C": 1.58, "Molière": 1.87}, "formulas'_errors_in_%_of_r²SCAN's_area": {"ZBL": 4.4, "Kr–C": 0.7, "Molière": 19.3}, "nuclear_stopping": {"Se on Ru": {"energy_in_the_laboratory_eV": 1781, "eV_Å²": {"r²SCAN": 1370.0, "ZBL": 1430.0}}, "Ru on Se": {"energy_in_the_laboratory_eV": 2280, "eV_Å²": {"r²SCAN": 1760.0, "ZBL": 1830.0}}}}, {"energy_eV": 3000, "area_Å²": {"r²SCAN": 0.829, "LDA": 0.827, "PBE0": 0.829, "ωB97M-V": 0.83, "Hartree–Fock": 0.83, "MP2": 0.829, "CCSD(T)": 0.829, "ZBL": 0.849, "Kr–C": 0.824, "Molière": 0.966}, "formulas'_errors_in_%_of_r²SCAN's_area": {"ZBL": 2.4, "Kr–C": -0.6, "Molière": 16.5}, "nuclear_stopping": {"Se on Ru": {"energy_in_the_laboratory_eV": 5344, "eV_Å²": {"r²SCAN": 2180.0, "ZBL": 2230.0}}, "Ru on Se": {"energy_in_the_laboratory_eV": 6840, "eV_Å²": {"r²SCAN": 2790.0, "ZBL": 2860.0}}}}]}, "electronic_states": {"about": "In r²SCAN. The screening is the energy as a share of the bare nuclei's repulsion. The spin is the excess of electrons with one spin over those with the other, or 2S. Where S² is well over S(S + 1), the determinant mixes several spin states, and its spin needn't be the true ground state's. Other methods' spins are given where their lowest configuration's differs. A dipole is positive if the second atom's end is. The next configuration's energy is over the lowest's, and is given only where one that was run lies within 1 eV. It has to differ in its numbers of σ, π, δ or φ electrons, or of doubly filled orbitals.", "values": [{"distance_Å": 0.3, "screening": 0.13, "electrons": "29 σ, 35 π, 12 δ, 2 φ", "spin": 2, "S²": 3.01, "highest_filled_level_eV": -3.61, "dipole_D": -0.66, "spin_in_other_methods": {"LDA": 0}, "next_configuration_eV": 0.16, "starts_tried": 15}, {"distance_Å": 0.35, "screening": 0.101, "electrons": "30 σ, 36 π, 12 δ", "spin": 0, "S²": 0.0, "highest_filled_level_eV": -5.02, "dipole_D": -1.97, "starts_tried": 6}, {"distance_Å": 0.4, "screening": 0.0806, "electrons": "30 σ, 36 π, 12 δ", "spin": 0, "S²": 0.0, "highest_filled_level_eV": -5.65, "dipole_D": -0.93, "starts_tried": 8}, {"distance_Å": 0.45, "screening": 0.0657, "electrons": "30 σ, 36 π, 12 δ", "spin": 0, "S²": 0.0, "highest_filled_level_eV": -5.81, "dipole_D": 2.22, "starts_tried": 9}, {"distance_Å": 0.5, "screening": 0.0521, "electrons": "32 σ, 34 π, 12 δ", "spin": 2, "S²": 2.01, "highest_filled_level_eV": -4.82, "dipole_D": -2.3, "next_configuration_eV": 0.18, "starts_tried": 11}, {"distance_Å": 0.6, "screening": 0.0334, "electrons": "32 σ, 34 π, 12 δ", "spin": 2, "S²": 2.01, "highest_filled_level_eV": -4.68, "dipole_D": -2.18, "next_configuration_eV": 0.88, "starts_tried": 12}, {"distance_Å": 0.7, "screening": 0.0227, "electrons": "32 σ, 34 π, 12 δ", "spin": 2, "S²": 2.01, "highest_filled_level_eV": -4.73, "dipole_D": -2.54, "next_configuration_eV": 0.87, "starts_tried": 12}, {"distance_Å": 0.8, "screening": 0.016, "electrons": "32 σ, 34 π, 12 δ", "spin": 2, "S²": 2.01, "highest_filled_level_eV": -4.8, "dipole_D": -2.5, "next_configuration_eV": 0.62, "starts_tried": 11}, {"distance_Å": 0.9, "screening": 0.0113, "electrons": "32 σ, 34 π, 12 δ", "spin": 2, "S²": 2.01, "highest_filled_level_eV": -4.73, "dipole_D": -1.76, "next_configuration_eV": 0.39, "starts_tried": 15}, {"distance_Å": 1.0, "screening": 0.00792, "electrons": "32 σ, 34 π, 12 δ", "spin": 2, "S²": 2.09, "highest_filled_level_eV": -4.65, "dipole_D": -0.34, "spin_in_other_methods": {"Hartree–Fock": 4}, "next_configuration_eV": 0.73, "starts_tried": 16}, {"distance_Å": 1.1, "screening": 0.00543, "electrons": "33 σ, 33 π, 12 δ", "spin": 2, "S²": 2.01, "highest_filled_level_eV": -4.21, "dipole_D": -1.92, "next_configuration_eV": 0.03, "starts_tried": 19}, {"distance_Å": 1.2, "screening": 0.00365, "electrons": "33 σ, 33 π, 12 δ", "spin": 2, "S²": 2.01, "highest_filled_level_eV": -3.96, "dipole_D": -1.15, "spin_in_other_methods": {"LDA": 0, "MP2": 0, "CCSD(T)": 0}, "next_configuration_eV": 0.08, "starts_tried": 42}, {"distance_Å": 1.3, "screening": 0.00239, "electrons": "34 σ, 32 π, 12 δ", "spin": 0, "S²": 0.0, "highest_filled_level_eV": -4.37, "dipole_D": -1.18, "spin_in_other_methods": {"Hartree–Fock": 2}, "next_configuration_eV": 0.34, "starts_tried": 34}, {"distance_Å": 1.4, "screening": 0.00152, "electrons": "34 σ, 32 π, 12 δ", "spin": 0, "S²": 0.0, "highest_filled_level_eV": -4.51, "dipole_D": -0.65, "spin_in_other_methods": {"Hartree–Fock": 4}, "next_configuration_eV": 0.49, "starts_tried": 27}, {"distance_Å": 1.5, "screening": 0.000909, "electrons": "34 σ, 32 π, 12 δ", "spin": 0, "S²": 0.0, "highest_filled_level_eV": -4.58, "dipole_D": -0.26, "spin_in_other_methods": {"Hartree–Fock": 4}, "next_configuration_eV": 0.42, "starts_tried": 36}, {"distance_Å": 1.6, "screening": 0.000487, "electrons": "34 σ, 32 π, 12 δ", "spin": 0, "S²": 0.0, "highest_filled_level_eV": -4.61, "dipole_D": 0.07, "spin_in_other_methods": {"Hartree–Fock": 4}, "next_configuration_eV": 0.2, "starts_tried": 40}, {"distance_Å": 1.8, "screening": -4.2e-05, "electrons": "33 σ, 34 π, 11 δ", "spin": 4, "S²": 6.01, "highest_filled_level_eV": -4.89, "dipole_D": 1.96, "spin_in_other_methods": {"LDA": 0, "MP2": 0, "CCSD(T)": 0}, "next_configuration_eV": 0.31, "starts_tried": 52}, {"distance_Å": 2.0, "screening": -0.000299, "electrons": "33 σ, 34 π, 11 δ", "spin": 4, "S²": 6.01, "highest_filled_level_eV": -5.05, "dipole_D": 2.77, "next_configuration_eV": 0.64, "starts_tried": 39}]}, "convergence_with_the_basis": [{"distance_Å": 0.45, "r²SCAN_eV": {"double_zeta": 3172.1, "triple_zeta": 3143.8, "quadruple_zeta": 3140.1}, "triple_over_quadruple_in_%": 0.1}, {"distance_Å": 0.9, "r²SCAN_eV": {"double_zeta": 273.0, "triple_zeta": 271.2, "quadruple_zeta": 270.1}, "triple_over_quadruple_in_%": 0.4}, {"distance_Å": 1.4, "r²SCAN_eV": {"double_zeta": 23.75, "triple_zeta": 23.35, "quadruple_zeta": 23.28}, "triple_over_quadruple_in_%": 0.3}, {"distance_Å": 1.6, "r²SCAN_eV": {"double_zeta": 6.763, "triple_zeta": 6.558, "quadruple_zeta": 6.532}, "triple_over_quadruple_in_%": 0.4}], "against_VASP": {"about": "How close VASP's PAW files can come. These are other runs than those above: r²SCAN without spin and with Fermi smearing of 0.3 eV, for the pair and its atoms, so that both codes treat spin and occupations alike. The values are free energies. VASP had its PBE-made files, a cubic box of 11 Å and the stated cutoff. Its error is against PySCF with all electrons, and includes those of its frozen cores, its overlapping spheres, its cutoff and its box, and that of PySCF's basis. The box's reached 3.5% in tests with Cs, at 3 eV. VASP's error is given as a percentage only where the all-electron repulsion is over 3 eV. A null is a run that didn't converge or finish, as VASP's may not where its spheres overlap far.", "values": [{"distance_Å": 1.0, "all_electrons_eV": 169.0, "VASP_eV": {"Se and Ru at 400 eV": 87.37, "Se and Ru_pv at 400 eV": 113.3, "Se_sv_GW and Ru_sv_GW at 900 eV": 190.7}, "error_in_%": {"Se and Ru at 400 eV": -48.3, "Se and Ru_pv at 400 eV": -33.0, "Se_sv_GW and Ru_sv_GW at 900 eV": 12.8}}, {"distance_Å": 1.1, "all_electrons_eV": 104.4, "VASP_eV": {"Se and Ru at 400 eV": 61.03, "Se and Ru_pv at 400 eV": 75.16, "Se_sv_GW and Ru_sv_GW at 900 eV": 110.8}, "error_in_%": {"Se and Ru at 400 eV": -41.5, "Se and Ru_pv at 400 eV": -28.0, "Se_sv_GW and Ru_sv_GW at 900 eV": 6.2}}, {"distance_Å": 1.2, "all_electrons_eV": 63.51, "VASP_eV": {"Se and Ru at 400 eV": 42.73, "Se and Ru_pv at 400 eV": 50.02, "Se_sv_GW and Ru_sv_GW at 900 eV": 65.46}, "error_in_%": {"Se and Ru at 400 eV": -32.7, "Se and Ru_pv at 400 eV": -21.2, "Se_sv_GW and Ru_sv_GW at 900 eV": 3.1}}, {"distance_Å": 1.3, "all_electrons_eV": 37.79, "VASP_eV": {"Se and Ru at 400 eV": 29.39, "Se and Ru_pv at 400 eV": 32.52, "Se_sv_GW and Ru_sv_GW at 900 eV": 38.46}, "error_in_%": {"Se and Ru at 400 eV": -22.2, "Se and Ru_pv at 400 eV": -13.9, "Se_sv_GW and Ru_sv_GW at 900 eV": 1.8}}, {"distance_Å": 1.4, "all_electrons_eV": 21.54, "VASP_eV": {"Se and Ru at 400 eV": 18.83, "Se and Ru_pv at 400 eV": 19.81, "Se_sv_GW and Ru_sv_GW at 900 eV": 21.77}, "error_in_%": {"Se and Ru at 400 eV": -12.6, "Se and Ru_pv at 400 eV": -8.0, "Se_sv_GW and Ru_sv_GW at 900 eV": 1.1}}, {"distance_Å": 1.5, "all_electrons_eV": 11.19, "VASP_eV": {"Se and Ru at 400 eV": 10.53, "Se and Ru_pv at 400 eV": 10.76, "Se_sv_GW and Ru_sv_GW at 900 eV": 11.25}, "error_in_%": {"Se and Ru at 400 eV": -5.8, "Se and Ru_pv at 400 eV": -3.8, "Se_sv_GW and Ru_sv_GW at 900 eV": 0.5}}, {"distance_Å": 1.6, "all_electrons_eV": 4.593, "VASP_eV": {"Se and Ru at 400 eV": 4.511, "Se and Ru_pv at 400 eV": 4.546, "Se_sv_GW and Ru_sv_GW at 900 eV": 4.594}, "error_in_%": {"Se and Ru at 400 eV": -1.8, "Se and Ru_pv at 400 eV": -1.0, "Se_sv_GW and Ru_sv_GW at 900 eV": 0.0}}, {"distance_Å": 1.8, "all_electrons_eV": -2.119, "VASP_eV": {"Se and Ru at 400 eV": -2.111, "Se and Ru_pv at 400 eV": -2.129, "Se_sv_GW and Ru_sv_GW at 900 eV": -2.137}}, {"distance_Å": 2.0, "all_electrons_eV": -4.417, "VASP_eV": {"Se and Ru at 400 eV": -4.435, "Se and Ru_pv at 400 eV": -4.447, "Se_sv_GW and Ru_sv_GW at 900 eV": -4.433}}, {"distance_Å": 2.2, "all_electrons_eV": -4.808, "VASP_eV": {"Se and Ru at 400 eV": -4.83, "Se and Ru_pv at 400 eV": -4.826, "Se_sv_GW and Ru_sv_GW at 900 eV": -4.818}}]}, "notes_on_the_results": {"doubts": ["At 1.5, 1.6 Å MP2 is over 1.5 eV and over 10% from CCSD(T), so its second order isn't enough there."]}, "run_times": ["a free atom's levels in PySCF, in r²SCAN and then Hartree–Fock, to choose its frozen core, 2 runs (1 atoms): 7 to 31 s each on 16 vCPUs (AMD EPYC).", "all-electron runs of a free atom in PySCF: a search of its configurations in r²SCAN, and then LDA, PBE0, ωB97M-V, Hartree–Fock, MP2 and CCSD(T), 2 runs (1 atoms): 25 to 129 s each on 16 vCPUs (AMD EPYC).", "all-electron runs of the pair at each distance in PySCF: a search of its configurations in r²SCAN, and then LDA, PBE0, ωB97M-V, Hartree–Fock, MP2 and CCSD(T) (2 atoms): 4,859 s on 32 vCPUs (AMD EPYC).", "a search of the pair's configurations, in all-electron Hartree–Fock in PySCF (2 atoms): 1,665 s on 16 vCPUs (AMD EPYC).", "all-electron runs of a free atom in PySCF, from each high-spin filling of its s and d orbitals: r²SCAN, LDA, PBE0, ωB97M-V, Hartree–Fock, MP2 and CCSD(T) (1 atoms): 512 s on 16 vCPUs (AMD EPYC).", "all-electron r²SCAN single points without spin in PySCF, of the pair and its atoms (2 atoms): 129 s on 16 vCPUs (AMD EPYC)."]}